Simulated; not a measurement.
{"formula": "NaPdZr2F11", "space_group": "C2/m", "property": "relaxed structure and formation energy", "method": {"name": "r²SCAN", "program": "dft", "known_error": "On oxides and halides in our tests, it missed measured formation enthalpies by 0.07 eV per atom and volumes by 1% on average. Its competing phases and elements may have used any of our builds. Put on one zero, their energies agreed within 0.13 meV per atom in nine of ten, but about one magnetic run in fifty ended in another state."}, "notes": ["The hull is built from a list of measured and predicted phases of these elements, in the same method. Most of those were relaxed by a learned potential and then loosely by DFT, which in a few left the potential's cell as it was.", "In our tests the cohesive energies of 22 transition metals missed by 0.4 eV per atom on average, and a compound carries its elements' errors in proportion.", "A label such as F1 counts that element's sites, in the structure's order.", "The formation energy is relative to bcc Na, fcc Pd (ferromagnetic in r²SCAN, unlike the real metal; the moments lower that metal by about 10 meV per Pd atom), ω-Zr (lower in r²SCAN than its usual form) and F₂ molecules.", "Our list of phases has no other structure of this formula, so none was compared.", "Its gap is called direct or indirect in the zone of the magnetic cell, which is twice as large as the crystal's primitive cell and folds its bands.", "r²SCAN can choose the wrong magnetic order, or give one to a crystal that really has none."], "caution": "Some of these results are doubtful; see the notes after them.", "values": {"formation_energy_eV_per_atom": -3.394, "energy_above_hull_meV_per_atom": 12, "cohesive_energy_eV_per_atom": 5.14, "band_gap_eV": 2.63, "gap_is_direct": false, "least_direct_gap_eV": 2.64, "density_g_per_cm3": 3.85, "volume_Å3_per_atom": 15.0, "magnetic_order": "antiferromagnetic", "kind_of_order_is_decided_in_this_method": true, "net_moment_μB_per_formula_unit": 0.0, "dimensions_of_bonding": 3, "is_polar": false, "nearest_neighbours_Å": {"Zr–F": 1.96, "Pd–F": 2.16, "Na–F": 2.22}, "neighbours": {"Na": "8 F (2 at 2.22, 2 at 2.28 and 4 at 2.73 Å) [distorted NaF₈ hexagonal bipyramid]", "Pd": "6 F at 2.16 Å [PdF₆ octahedron, angles 83 to 97°]", "Zr": "7 F at 1.96 to 2.15 Å [ZrF₇ pentagonal bipyramid]", "F1": "2 Zr at 2.11 Å (180° apart)", "F2": "2 Zr at 2.15 Å and 1 Na at 2.28 Å", "F3": "1 Zr at 2.02 Å and 1 Pd at 2.16 Å (Zr–F–Pd 175°)", "F4": "1 Zr at 1.96 Å and 1 Na at 2.22 Å", "F5": "1 Zr at 2.05 Å, 1 Pd at 2.16 Å (Zr–F–Pd 145°) and 1 Na at 2.73 Å"}, "shortest_distances_of_other_pairs_Å": {"Zr–Zr": 3.63, "Na–Zr": 3.88, "Na–Pd": 3.93}, "lowest_mixture_of_other_formulas": [{"formula": "Na7Zr6F31", "space_group": "R3", "share_of_atoms": 0.419, "formation_energy_eV_per_atom": -3.775, "structure_is_from": "the Materials Project"}, {"formula": "ZrF4", "space_group": "P2_1/c", "share_of_atoms": 0.381, "formation_energy_eV_per_atom": -4.045, "structure_is_from": "the Materials Project"}, {"formula": "PdF2", "space_group": "Pa-3", "share_of_atoms": 0.2, "formation_energy_eV_per_atom": -1.412, "structure_is_from": "the Materials Project"}], "energy_above_that_mixture_meV_per_atom": 12}, "measured": ["Measured at an unlisted temperature: a = 9.220 Å, b = 6.858 Å, c = 7.821 Å and β = 116.00° (Müller, Zeitschrift für anorganische und allgemeine Chemie 553, 205, 1987; COD 1538918). The relaxed volume is 1.2% larger. In the measured cell, the relaxed fractional coordinates put every atom within 0.03 Å of its measured place.", "Measured: volume 14.82 Å³/atom (diffraction)."], "structure": {"cell": {"a": 9.29, "b": 6.86, "c": 7.857, "beta": 116.05}, "sites": [["Na", "2a", 0, 0, 0], ["Pd", "2c", 0, 0, 0.5], ["Zr", "4i", 0.4995, 0, 0.2308], ["F", "2d", 0, 0.5, 0.5], ["F", "4g", 0, 0.3316, 0], ["F", "4i", 0.2589, 0, 0.652], ["F", "4i", 0.265, 0, 0.1072], ["F", "8j", 0.0097, 0.2098, 0.2995]], "relaxed_in": "r²SCAN", "before_relaxation": {"source": "a measured one from the Crystallography Open Database", "space_group": "C2/m", "cell": {"a": 9.22, "b": 6.858, "c": 7.821, "beta": 116}, "sites": [["Na", "2a", 0, 0, 0], ["Pd", "2c", 0, 0, 0.5], ["Zr", "4i", 0.4993, 0, 0.2313], ["F", "2d", 0, 0.5, 0.5], ["F", "4g", 0, 0.3348, 0], ["F", "4i", 0.2606, 0, 0.6521], ["F", "4i", 0.2663, 0, 0.1098], ["F", "8j", 0.0086, 0.2118, 0.3015]]}}, "notes_on_the_results": {"notes": ["DFT took every step of the relaxation. Its relaxation looked for no distortion of lower symmetry, except any that an order of spins or orbitals brings. A separate calculation of its harmonic phonons, in the same method, gave an imaginary mode. That may mean that the crystal would distort at 0 K, but in a metal or a magnet it can also be only an error of that calculation. These values are for the structure as given.", "Through its 8 F, Na shares edges with 2 Pd and 4 Zr, and corners with 2 Zr. Through its 6 F, Pd shares edges with 2 Na, and corners with 6 Zr. Through its 7 F, Zr shares edges with 2 Na and 1 Zr, and corners with 1 Na, 3 Pd and 1 Zr.", "Started from a learned potential's guess instead, DFT relaxes the crystal into another form, which isn't clearly lower.", "The PdF₂ in the mixture lies 2 meV per atom below its usual form, which is in space group P4_2/mnm (COD 2310524).", "The relaxed crystal is itself among the listed phases, one from the Materials Project, and the Materials Project or the COD lists a sample in its space group.", "Without a U, the gap in r²SCAN of a compound with moments on an open d shell can be several times too narrow."]}, "run_times": {"relaxation_and_ground_state": ["r²SCAN single point, 8 runs (15 atoms): from 9 s (45 k-points, light settings) to 30 s (48 k-points, spin-polarised) on 4 vCPUs, summing to 2.4 min.", "r²SCAN single point, 10 runs: from 9 s (15 atoms, 240 k-points) to 30 s (30 atoms, 96 k-points, spin-polarised) on 16 vCPUs (AMD EPYC), summing to 2.1 min.", "r²SCAN relaxation, 3 runs (15 atoms): from 7 s (45 k-points, spin-polarised, 3 steps) to 11 s (75 k-points, 8 steps) on 16 vCPUs (AMD EPYC), summing to 28 s.", "r²SCAN single point with band energies, 2 runs (30 atoms, 96 k-points, spin-polarised): 52 s (bands at 52 k-points) and 72 s (bands at 117 k-points) on 16 vCPUs (AMD EPYC).", "Together these used 84 vCPU-minutes."]}}